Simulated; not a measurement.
{"formula": "Ba6Y2Ti4O17", "space_group": "P6_3/mmc", "property": "electric field gradients and quadrupole couplings", "method": {"name": "r²SCAN", "program": "dft", "known_error": "In our tests on 74 crystals, 83 quadrupole couplings of various elements lay typically 10% from the measured ones, and within 25% four times in five, though small ones can be far off."}, "notes": ["The gradients are for atoms at rest. Vzz is the tensor's principal value of largest size. A coupling is the size of eQVzz/h, for the isotope's tabulated quadrupole moment Q (Stone, IAEA, INDC(NDS)-0833, 2021). A site's number counts its element's sites in the structure's order.", "The remaining notes are on the crystal's structure and ground state.", "In a wide-gap oxide of Ti, V, Nb, Ta, Mo or W, the gap in r²SCAN is typically 0 to 15% below the measured edge of absorption, by our tests."], "caution": "Some of these results are doubtful; see the notes after them.", "values": {"sites": {"Ba1": {"Vzz_1e21_V_per_m2": -15.7, "asymmetry": 0.0, "isotope": "137Ba", "quadrupole_coupling_size_MHz": 89.3, "highest_NQR_line_MHz": 44.7}, "Ba2": {"Vzz_1e21_V_per_m2": 3.88, "asymmetry": 0.0, "isotope": "137Ba", "quadrupole_coupling_size_MHz": 22.1, "highest_NQR_line_MHz": 11.1}, "Ba3": {"Vzz_1e21_V_per_m2": -15.3, "asymmetry": 0.0, "isotope": "137Ba", "quadrupole_coupling_size_MHz": 87.3, "highest_NQR_line_MHz": 43.6}, "Ba4": {"Vzz_1e21_V_per_m2": 6.73, "asymmetry": 0.0, "isotope": "137Ba", "quadrupole_coupling_size_MHz": 38.4, "highest_NQR_line_MHz": 19.2}, "Y": {"Vzz_1e21_V_per_m2": -4.58, "asymmetry": 0.0}, "Ti1": {"Vzz_1e21_V_per_m2": -0.54, "asymmetry": 0.0, "Vzz_axis": "along c", "isotope": "49Ti", "quadrupole_coupling_size_MHz": 3.22, "highest_NQR_line_MHz": 0.69}, "Ti2": {"Vzz_1e21_V_per_m2": -3.09, "asymmetry": 0.0, "Vzz_axis": "along c (towards a neighbouring O)", "isotope": "49Ti", "quadrupole_coupling_size_MHz": 18.5, "highest_NQR_line_MHz": 3.96}, "O1": {"Vzz_1e21_V_per_m2": -1.95, "asymmetry": 0.0, "isotope": "17O", "quadrupole_coupling_size_MHz": 1.21, "highest_NQR_line_MHz": 0.362}, "O2": {"Vzz_1e21_V_per_m2": -1.64, "asymmetry": 0.96, "isotope": "17O", "quadrupole_coupling_size_MHz": 1.01, "highest_NQR_line_MHz": 0.27}, "O3": {"Vzz_1e21_V_per_m2": 0.89, "asymmetry": 1.0, "isotope": "17O", "quadrupole_coupling_size_MHz": 0.549, "highest_NQR_line_MHz": 0.145}, "O4": {"Vzz_1e21_V_per_m2": -0.98, "asymmetry": 0.38, "isotope": "17O", "quadrupole_coupling_size_MHz": 0.609, "highest_NQR_line_MHz": 0.178}}}, "structure": {"cell": {"a": 5.934, "c": 29.719}, "sites": [["Ba", "2a", 0, 0, 0], ["Ba", "2b", 0, 0, 0.25], ["Ba", "4f", "1/3", "2/3", 0.0897], ["Ba", "4f", "1/3", "2/3", 0.6843], ["Y", "4e", 0, 0, 0.1268], ["Ti", "4f", "1/3", "2/3", 0.2039], ["Ti", "4f", "1/3", "2/3", 0.5543], ["O", "4f", "1/3", "2/3", 0.005], ["O", "6h", 0.4819, 0.9638, 0.25], ["O", "12k", 0.1681, 0.3362, 0.5772], ["O", "12k", 0.1757, 0.3514, 0.1698]], "relaxed_in": "r²SCAN", "starting_structure": "a measured one from the Crystallography Open Database"}, "ground_state": {"method": "r²SCAN", "program": "dft", "energy_above_hull_meV_per_atom": 0, "magnetic_order": "none"}, "notes_on_the_results": {"notes": ["Where the asymmetry is near 1, Vzz's sign and axis say little."]}, "run_times": {"this_property": ["r²SCAN single point with electric field gradients (58 atoms, 98 k-points): 27 s on 16 vCPUs (AMD EPYC)."]}}